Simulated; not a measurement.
{"formula": "NbVCoPt", "space_group": "Pmmm", "property": "Bader charges", "method": {"name": "r²SCAN, with Bader's analysis of the density", "program": "our DFT code", "known_error": "In our tests on over 100 crystals, our DFT code's and VASP's mean charges of an element differed by 0.01 e in the median, and by about 0.3 e at most, in perchlorates, where our DFT code's match a calculation with all the electrons."}, "notes": ["A Bader charge is not an oxidation state: in a salt it's usually smaller, and in an alloy it also counts how the atoms share the space.", "Our own script averages the atoms' charges, and gives any maximum of the density on a bond between two like atoms of a non-metal or metalloid to those atoms.", "Electrons between the atoms, as in an electride, count as an atom's unless the density has a maximum there.", "The values leave out spin–orbit coupling.", "The remaining notes are on the crystal's structure and ground state.", "r²SCAN puts the magnetic metals Cr, Fe and Co too low in energy beside many of their compounds, so one that has been made can seem unstable, most of all where that element is among its competing phases.", "r²SCAN can give a metal moments that are too large, or that the real one lacks, and can choose the wrong order."], "caution": "The crystal's structure or ground state is in some doubt; see the notes after the results.", "values": {"mean_charges_e": {"Nb": 1.02, "V": 0.96, "Co": -0.36, "Pt": -1.63}, "mean_basin_volumes_Å3": {"Nb": 13.4, "V": 10.3, "Co": 12.9, "Pt": 20.3}}, "structure": {"cell": {"a": 3.798, "b": 3.835, "c": 3.911}, "sites": [["Nb", "1a", 0, 0, 0], ["V", "1d", 0.5, 0, 0.5], ["Co", "1f", 0.5, 0.5, 0], ["Pt", "1g", 0, 0.5, 0.5]], "relaxed_in": "r²SCAN", "starting_structure": "a calculated one from the Alexandria database"}, "ground_state": {"method": "r²SCAN", "program": "our DFT code", "energy_above_hull_meV_per_atom": 86, "magnetic_order": "antiferromagnetic"}, "notes_on_the_results": {"notes": ["The remaining notes are on the crystal's structure and ground state.", "In its magnetic order, a distortion strains the crystal by up to 0.2%, which is averaged out in the structure that is given."]}, "run_times": {"this_property": ["Our DFT code, r²SCAN single point with Bader charges (8 atoms, 784 k-points, spin-polarised): 2.2 min on 16 vCPUs (Intel Xeon)."]}}